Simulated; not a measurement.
{"formula": "Sc4AsP2Se", "space_group": "P2/m", "property": "plasma frequency and Fermi velocity", "method": {"name": "r²SCAN", "program": "The DFT code and BoltzTraP2 26.3.1", "known_error": "In our tests on 28 metals, its plasma frequencies missed the measured ones by 13% in the median and were mostly too high, most of all in the magnets Fe and FeSn, at 1.7 and 2.6 times the measured."}, "notes": ["BoltzTraP2 interpolated the bands from 950 irreducible k-points. The sums over the Fermi surface are at 300 K, without spin–orbit coupling. The plasma frequency is Drude's, unscreened. All electrons are taken to have one mean free path λ, which isn't calculated. Correlations that make electrons heavier are left out."], "structure": {"cell": {"a": 6.594, "b": 3.804, "c": 6.614, "beta": 109.34}, "sites": [["Sc", "2m", 0.2399, 0, 0.7342], ["Sc", "2n", 0.2496, 0.5, 0.2611], ["As", "1a", 0, 0, 0], ["P", "1f", 0, 0.5, 0.5], ["P", "1g", 0.5, 0, 0.5], ["Se", "1e", 0.5, 0.5, 0]], "relaxed_in": "r²SCAN", "starting_structure": "a calculated one from the Alexandria database"}, "values": {"plasma_frequency_eV": 3.88, "rms_fermi_velocity_1e5_m_per_s": 6.91, "resistivity_times_mean_free_path_1e-16_ohm_m2": 22.7, "lowest_plasma_frequency_eV": 3.76, "highest_plasma_frequency_eV": 3.98, "resistivity_times_mean_free_path_along_best_axis_1e-16_ohm_m2": 21.8, "resistivity_times_mean_free_path_along_worst_axis_1e-16_ohm_m2": 23.7}, "ground_state": {"method": "r²SCAN", "program": "dft", "energy_above_hull_meV_per_atom": 5, "magnetic_order": "none"}, "notes_on_the_results": {"notes": ["The plasma frequency is 3.98 eV along b, 3.90 at 9° from a and 3.76 at 9° from the normal to the ab plane, with a root mean square of 3.88. On their own k-mesh, these sums have 0.24 states per eV and atom at the Fermi level.", "The resistivity times λ is 21.8 × 10⁻¹⁶ Ω m² along b, 22.8 normal to the bc plane and 23.7 along c, with a harmonic mean of 22.7."]}, "run_times": {"this_property": ["r²SCAN single point with band energies, 5 runs (8 atoms, 250 k-points): from 10 s (bands at 134 k-points) to 25 s (bands at 950 k-points) on 16 vCPUs (AMD EPYC), summing to 68 s.", "BoltzTraP2, band interpolation and Boltzmann transport, 3 runs (8 atoms, 5 bands): from 4 s (134 irreducible k-points) to 7 s (950 irreducible k-points) on 4 vCPUs, summing to 15 s.", "Together these used 19 vCPU-minutes."]}}